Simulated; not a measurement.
{"series": "O adatoms on metals' bcc (110) faces", "what_changes": "the substrate's metal", "about": "These values are gathered from the members' own records, and the series may have further members that aren't given here. A pair of members is compared in the methods that have both. The methods disagree on it if two put it in opposite orders, each by more than any stated margin, and it's otherwise too close to tell if one is within that margin. Signs are counted likewise. A percentage is null where the mean size is within the margin. Agreement between methods doesn't show that they're right.", "quantities": [{"quantity": "barrier for hopping, in the easiest direction, in eV", "methods_and_checks": ["Plane-wave PAW in the DFT code. Sites and paths were searched on a learned potential that was corrected to each member's first method, and were converged in every semilocal one, while any hybrid's values are single points. A barrier for hopping is the highest saddle on the lowest route that was found from the adatom's lowest site to a copy of it, less that site's energy. On flat faces, mostly of metals, r²SCAN+rVV10's barriers have a median error of 26% against 87 measurements, which misses our mark of 20%."], "members": [{"member": "V(110)", "note": "Its own record lists a doubt.", "PBEsol": 0.562, "r²SCAN+rVV10": 0.571, "RPBE": 0.491}, {"member": "Nb(110)", "r²SCAN+rVV10": 0.584, "PBEsol": 0.581, "RPBE": 0.469}, {"member": "Ta(110)", "r²SCAN+rVV10": 0.594, "PBEsol": 0.548, "RPBE": 0.449}, {"member": "W(110)", "r²SCAN+rVV10": 0.589, "PBEsol": 0.561, "RPBE": 0.437}], "agreement": {"margin": 0.02, "all methods": {"on_each_member's_sign": {"agree": 4, "disagree": 0}, "on_each_pair's_order": {"agree": 0, "disagree": 1, "too_close_to_tell": 5}}, "r²SCAN+rVV10 against PBEsol": {"on_each_member's_sign": {"agree": 4, "disagree": 0}, "on_each_pair's_order": {"agree": 0, "disagree": 0, "too_close_to_tell": 6}, "mean_difference": 0.0215, "mean_absolute_difference_as_percent_of_the_mean_size": 3.8, "mean_absolute_difference_in_changes_between_members_as_percent_of_their_mean_size": null}, "RPBE against PBEsol": {"on_each_member's_sign": {"agree": 4, "disagree": 0}, "on_each_pair's_order": {"agree": 0, "disagree": 0, "too_close_to_tell": 6}, "mean_difference": -0.102, "mean_absolute_difference_as_percent_of_the_mean_size": 18.0, "mean_absolute_difference_in_changes_between_members_as_percent_of_their_mean_size": null}}}, {"quantity": "adsorption energy, in eV", "methods_and_checks": ["Plane-wave PAW in the DFT code. Sites and paths were searched on a learned potential that was corrected to each member's first method, and were converged in every semilocal one, while any hybrid's values are single points. An adsorption energy is from the clean slab and the free atom, and is negative where the atom binds. Against 26 measured adsorption energies of metal atoms, nearly all on metals, r²SCAN+rVV10's median error is 26% (0.53 eV; always guessing the measured median gives 15%), and it binds too strongly in 21. That misses our mark of 10%."], "members": [{"member": "V(110)", "note": "Its own record lists a doubt.", "PBEsol": -8.622, "r²SCAN+rVV10": -8.069, "RPBE": -7.71}, {"member": "Fe(110)", "note": "Its own record lists a doubt.", "RPBE": -5.975, "r²SCAN+rVV10": -6.627}, {"member": "Nb(110)", "r²SCAN+rVV10": -7.979, "PBEsol": -8.248, "RPBE": -7.375}, {"member": "Ta(110)", "r²SCAN+rVV10": -8.291, "PBEsol": -8.52, "RPBE": -7.621}, {"member": "W(110)", "r²SCAN+rVV10": -7.316, "PBEsol": -7.731, "RPBE": -6.758}], "agreement": {"margin": 0.02, "all methods": {"on_each_member's_sign": {"agree": 5, "disagree": 0}, "on_each_pair's_order": {"agree": 9, "disagree": 1}}, "RPBE against r²SCAN+rVV10": {"on_each_member's_sign": {"agree": 5, "disagree": 0}, "on_each_pair's_order": {"agree": 9, "disagree": 1}, "mean_difference": 0.569, "mean_absolute_difference_as_percent_of_the_mean_size": 7.4, "mean_absolute_difference_in_changes_between_members_as_percent_of_their_mean_size": 17.5}, "PBEsol against r²SCAN+rVV10": {"on_each_member's_sign": {"agree": 4, "disagree": 0}, "on_each_pair's_order": {"agree": 5, "disagree": 1}, "mean_difference": -0.366, "mean_absolute_difference_as_percent_of_the_mean_size": 4.6, "mean_absolute_difference_in_changes_between_members_as_percent_of_their_mean_size": 37.1}}}]}